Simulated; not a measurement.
{"formula": "YbO(OH)", "space_group": "Pnma", "property": "refractive index and optical absorption", "method": {"name": "r²SCAN by independent particles, moved to HSE06's gap, without excitons, local fields, phonons or spin–orbit coupling", "program": "dft", "known_error": "We have no test on compounds of ytterbium, and in our tests on 54 other crystals with direct gaps over 1.2 eV, it missed the refractive index measured below the gap by 3% on average."}, "notes": ["Spin–orbit coupling, which is left out, splits a partly filled f shell, and may change the gap and this spectrum markedly.", "The onsets share the error of HSE06's gap. We have no test on such magnets, and in our tests on 44 magnetic insulators of 3d metals HSE06 missed the measured gap by 0.7 eV on average.", "The remaining notes are on the crystal's structure and ground state.", "r²SCAN binds trivalent Yb too weakly, by about 0.6 eV for each Yb atom beyond its usual error, and divalent YbCl₂ by 0.4, in our tests against measurement. It also puts Yb's filled 4f levels too high, which narrows the gap of a compound of divalent Yb or closes it.", "Beside the open 4f shell of trivalent Ce, Eu or Yb, the gap in r²SCAN usually opens at the 4f levels, and was 4 to 8 times too narrow in our tests on five oxides.", "With spin–orbit coupling a gap in r²SCAN is usually too narrow, so it needn't be nearer the real one than the gap without.", "r²SCAN can choose the wrong magnetic order, or give one to a crystal that really has none."], "caution": "Some of these results are doubtful; see the notes after them.", "values": {"refractive_index_at_long_wavelengths": 1.71, "electronic_permittivity": 2.92, "refractive_index_at_589_nm": 1.72, "refractive_index_at_589_nm_by_polarisation": {"along a": 1.7, "along b": 1.75, "along c": 1.72}, "birefringence_at_long_wavelengths": 0.043, "birefringence_at_589_nm": 0.045, "abbe_number": 70, "onset_of_direct_absorption_at_1_per_μm_eV": 5.37, "onset_above_band_gap_eV": 0.31, "onset_of_direct_absorption_at_10_per_μm_eV": 5.59, "direct_absorption_at_589_nm_per_μm": 0, "efficiency_of_an_ideal_solar_cell_0.5_μm_thick_by_direct_absorption_percent": 0.0}, "structure": {"cell": {"a": 10.798, "b": 3.439, "c": 4.956}, "sites": [["Yb", "4c", 0.1442, 0.25, 0.0946], ["O", "4c", 0.3087, 0.25, 0.8404], ["O", "4c", 0.4338, 0.25, 0.3243], ["H", "4c", 0.4017, 0.25, 0.1379]], "relaxed_in": "r²SCAN", "starting_structure": "a guess, made by putting other elements into another crystal's structure, and relaxing or resizing it with learned potentials"}, "ground_state": {"method": "r²SCAN", "program": "dft", "energy_above_hull_meV_per_atom": 27, "magnetic_order": "ferromagnetic", "kind_of_order_is_decided_in_this_method": false}, "notes_on_the_results": {"notes": ["The shift to HSE06's gap, of 4.54 eV, is probably set by d or f levels. It would then be false for the other transitions, and this spectrum far from the real one.", "Every transition is moved up by 4.54 eV, which makes the least direct gap 5.20 eV, as in HSE06. The band gap in HSE06 is 5.06 eV, and without a phonon or the flip of a spin nothing is absorbed between the two.", "The transition across r²SCAN's least direct gap, at Γ, is forbidden or nearly so: its Kane energy 2|p|²/m is under 0.01 eV. No transition at that point up to 3.0 eV higher has a mean Kane energy of 1 eV.", "Some polarisation reaches 1 per μm at 5.35 eV, and at 5.48 eV all of them do, a spread of 0.13 eV. By axis, it is first reached at 5.39 eV along a, 5.35 eV along b and 5.48 eV along c.", "Up to 12 eV, the mean ε₂, smoothed by 0.1 eV, has peaks of 1.2 at 5.7 eV, 0.97 at 6.5 eV, 0.54 at 7.5 eV and 0.58 at 8.4 eV.", "The shift exceeds the gap that it corrects, so the strength of the absorption near the edge is uncertain. Where that absorption is strong, the index is uncertain too, even at long wavelengths. In a magnet one shift for all transitions is crude, and those within an ion's own shell, which colour many such crystals, are missing. r²SCAN misplaces the f levels of Yb, so the transitions from or to them are unreliable.", "The remaining notes are on the crystal's structure and ground state.", "The crystal lies 27 meV per atom above another structure of this formula, one from the Materials Project in space group P2_1/m.", "The magnetic order is undecided, since the lowest states are too close to rank with confidence.", "The gap depends on the order: in r²SCAN and on the same k-points, another state, with opposed spins and no net moment, has a gap that is 0.14 eV wider."]}, "run_times": {"this_property": ["HSE06 single point with band energies (16 atoms, 36 k-points, bands at 5 k-points, spin-polarised): 9.2 min on 16 vCPUs (Intel Xeon).", "r²SCAN single point with independent-particle optics, 2 runs (16 atoms, 216 k-points, spin-polarised): 1.8 min (1 k-point for the optics, 41 empty bands) and 7.7 min (63 empty bands, k·p interpolation between the k-points) on 16 vCPUs (Intel Xeon).", "Together these used 5.0 vCPU-hours."]}}